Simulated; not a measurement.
{"formula": "Sr2Rh3PtBi4", "space_group": "P-4m2", "property": "orbital make-up of the electronic states", "method": {"name": "r²SCAN+rVV10, with Löwdin's projections of the states", "program": "our DFT code", "known_error": "In our tests on 61 crystals, our DFT code and VASP agreed within 0.05 eV on a centre and 1 point on a share nine times in ten, but another choice of orbitals often changes a share by 10 to 60% of itself, and typically moves a centre by 0.1 eV, or by 0.3 for an early metal's d and 0.7 for a metal's p."}, "notes": ["Our DFT code projects the states on free atoms' orbitals, made orthogonal by Löwdin's method, and our own script averages over energy, so counts and shares are approximate.", "A shell's centre is the mean energy of the middle 80% of its filled states, over all its element's atoms, and its marks are the means around their 10% and 90% points. Its count includes its share of the bonds, so a formally empty shell has one too.", "Energies are from the Fermi level, and states are counted down to −12 eV, or −17 for Bi 6s and Bi 6p. A shell may have gaps between its marks, so its centre is a mean and needn't be a level. Weight in a distant band can pull a mark far out, and the centre too.", "Densities of states are of both spins, and are converged to about 5%, except beside narrow peaks and in dips. Those at the Fermi level are averaged over about 0.1 eV, so beside a steep edge they take in its tail.", "The rest of the states lies in shells that aren't named, such as most elements' outer s, or in no orbital, as between the atoms. Most metals' empty p shells aren't projected on, so their neighbours' counts and shares take in part of that weight.", "The empty d shell of Sr is projected on for the shares, and not for the counts.", "The d shell of Sr is wide enough to take in part of the neighbours' states, so its weight at the Fermi level can be too high.", "These states are calculated without spin–orbit coupling, which would split Bi 6p and Pt 5d."], "values": {"filled_shells": {"Rh 4d": {"electrons_per_atom": 8.6, "centre_eV": -2.14, "lower_mark_eV": -4.0, "upper_mark_eV": -0.8}, "Pt 5d": {"electrons_per_atom": 9.2, "centre_eV": -3.27, "lower_mark_eV": -4.6, "upper_mark_eV": -1.7}, "Bi 6s": {"electrons_per_atom": 1.7, "centre_eV": -11.51, "lower_mark_eV": -12.3, "upper_mark_eV": -6.7}, "Bi 6p": {"electrons_per_atom": 3.5, "centre_eV": -3.46, "lower_mark_eV": -5.3, "upper_mark_eV": -0.7}}, "states_at_the_fermi_level_per_eV_per_atom": 0.57, "mean_states_per_eV_per_atom_in_ranges_from_the_fermi_level": {"−1.5 to 0 eV": 0.7, "−0.3 to 0 eV": 0.64, "0 to 0.3 eV": 0.53, "0 to 1.5 eV": 0.42}, "shares_at_the_fermi_level_percent": {"Rh 4d": 38, "Bi 6p": 31, "Sr 4d": 14, "Pt 5d": 7, "Bi 6s": 4, "the rest": 7}, "states_at_the_fermi_level_per_eV_per_atom_of_its_element": {"Sr 4d": 0.39, "Rh 4d": 0.73, "Pt 5d": 0.37, "Bi 6s": 0.057, "Bi 6p": 0.44}}, "structure": {"cell": {"a": 4.804, "c": 10.464}, "sites": [["Sr", "2g", 0, 0.5, 0.2438], ["Rh", "1a", 0, 0, 0], ["Rh", "2g", 0, 0.5, 0.6211], ["Pt", "1b", 0.5, 0.5, 0], ["Bi", "1c", 0.5, 0.5, 0.5], ["Bi", "1d", 0, 0, 0.5], ["Bi", "2g", 0, 0.5, 0.8743]], "relaxed_in": "r²SCAN+rVV10", "starting_structure": "a calculated one from the Alexandria database"}, "ground_state": {"method": "r²SCAN+rVV10", "program": "our DFT code", "energy_above_hull_meV_per_atom": 60, "magnetic_order": "none"}, "notes_on_the_results": {"notes": ["Within 1.5 eV of the Fermi level the density of states, per eV and atom and averaged over about 0.1 eV, is highest (0.88) at the lower end of that range. Within 1.5 eV of the Fermi level it is lowest (0.29) at +1.30 eV."]}, "run_times": {"this_property": ["Our DFT code, r²SCAN+rVV10 single point with density of states, 2 runs (10 atoms, 256 k-points, 1,372-point k-mesh for the density of states): 32 to 46 s each on 16 vCPUs (AMD EPYC).", "Of these, the runs added for the analysis of the shells (methods run: r²SCAN+rVV10) used 8.5 vCPU-minutes.", "Of these, the runs added for the analysis of the Fermi level (methods run: r²SCAN+rVV10) used 12 vCPU-minutes.", "A calculation may also rest on runs that weren't added for it."]}}